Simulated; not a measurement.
{"series": "Monolayers with In on the site of a cation beside H as an adatom", "what_changes": "the host", "about": "These values are gathered from the members' own records, and the series may have further members that aren't given here. A pair of members is compared in the methods that have both. The methods disagree on it if two put it in opposite orders, each by more than any stated margin, and it's otherwise too close to tell if one is within that margin. Signs are counted likewise. A percentage is null where the mean size is within the margin. Agreement between methods doesn't show that they're right.", "quantities": [{"quantity": "the neutral defect's formation energy, with every element from its own phase, in eV", "methods_and_checks": ["Plane-wave DFT, of single defects or pairs in free-standing monolayers, in cells of 72 to 252 sites at Γ, with no spin–orbit coupling. Each charge's lowest shape and spin was searched for, and charged cells are corrected to a lone defect. HSE06, r²SCAN+rVV10 and rev-vdW-DF2 are relaxed on their own lattices. The screened hybrid, whose exact exchange follows the sheet's screening, is a single point on HSE06's structure. X_Y is X on a site of Y, v a vacancy, ad an adatom and i an interstitial. The levels missed their lab check, by about 15% of the gap against 12 that were measured on substrates, and ordered those no better than chance. HSE06's type of doping was right in 24 of 26 cases. No formation energy was checked against a measurement."], "members": [{"member": "In_B–H_ad in h-BN", "note": "The defect bends or strains the whole cell, so its energies depend on the cell's size, and a substrate would change them.", "HSE06": 5.56, "r²SCAN+rVV10": 5.34, "rev-vdW-DF2": 5.39}, {"member": "In_Sn–H_ad in SnS₂", "HSE06": -0.25, "r²SCAN+rVV10": -0.22, "rev-vdW-DF2": -0.05}, {"member": "In_Sn–H_ad in SnSe₂", "HSE06": -0.1, "r²SCAN+rVV10": -0.07, "rev-vdW-DF2": 0.09}, {"member": "In_Ga–H_ad in GaSe", "note": "At the charge 0 the same atoms were 0.2 eV lower as another defect, in HSE06, which isn't counted.", "HSE06": 2.1, "r²SCAN+rVV10": 2.03, "rev-vdW-DF2": 2.06}, {"member": "In_Ga–H_ad in GaS", "note": "At the charge 0, r²SCAN+rVV10 has another shape or spin than HSE06, and rev-vdW-DF2 starts from that. At the charge 0 the same atoms were 0.1 eV lower as another defect, in HSE06, which isn't counted.", "HSE06": 2.13, "r²SCAN+rVV10": 2.04, "rev-vdW-DF2": 2.05}, {"member": "In_Sn–H_ad in SnS", "HSE06": -0.07, "r²SCAN+rVV10": -0.11, "rev-vdW-DF2": 0.29}], "agreement": {"margin": 0.1, "all methods": {"on_each_member's_sign": {"agree": 3, "disagree": 1, "too_close_to_tell": 2}, "on_each_pair's_order": {"agree": 13, "disagree": 0, "too_close_to_tell": 2}}, "r²SCAN+rVV10 against HSE06": {"on_each_member's_sign": {"agree": 4, "disagree": 0, "too_close_to_tell": 2}, "on_each_pair's_order": {"agree": 13, "disagree": 0, "too_close_to_tell": 2}, "mean_difference": -0.06, "mean_absolute_difference_as_percent_of_the_mean_size": 4.7, "mean_absolute_difference_in_changes_between_members_as_percent_of_their_mean_size": 4.3}, "rev-vdW-DF2 against HSE06": {"on_each_member's_sign": {"agree": 3, "disagree": 0, "too_close_to_tell": 3}, "on_each_pair's_order": {"agree": 13, "disagree": 0, "too_close_to_tell": 2}, "mean_difference": 0.0767, "mean_absolute_difference_as_percent_of_the_mean_size": 10.2, "mean_absolute_difference_in_changes_between_members_as_percent_of_their_mean_size": 9.8}}}, {"quantity": "the (+1/0) level, in eV above the middle of each method's own gap", "methods_and_checks": ["Plane-wave DFT, of single defects or pairs in free-standing monolayers, in cells of 72 to 252 sites at Γ, with no spin–orbit coupling. Each charge's lowest shape and spin was searched for, and charged cells are corrected to a lone defect. HSE06, r²SCAN+rVV10 and rev-vdW-DF2 are relaxed on their own lattices. The screened hybrid, whose exact exchange follows the sheet's screening, is a single point on HSE06's structure. X_Y is X on a site of Y, v a vacancy, ad an adatom and i an interstitial. The levels missed their lab check, by about 15% of the gap against 12 that were measured on substrates, and ordered those no better than chance. HSE06's type of doping was right in 24 of 26 cases. No formation energy was checked against a measurement."], "members": [{"member": "In_B–H_ad in h-BN", "note": "HSE06's gap is 5.67 eV. At the charge +1, r²SCAN+rVV10 has another shape or spin than HSE06, and rev-vdW-DF2 starts from that.", "HSE06": -3.0, "screened hybrid": -2.96, "r²SCAN+rVV10": -3.11}, {"member": "In_Sn–H_ad in SnS₂", "note": "HSE06's gap is 2.52 eV. In HSE06 and the screened hybrid the perfect sheet's own level for trapped holes is deeper than this one or within 0.2 eV of it, so in this step the defect holds them little better, if at all. At the charge +1, r²SCAN+rVV10 has another shape or spin than HSE06, and rev-vdW-DF2 starts from that. In HSE06 the charge +1 is never the lowest (negative U).", "HSE06": -1.35, "screened hybrid": -1.39, "r²SCAN+rVV10": -1.17}, {"member": "In_Sn–H_ad in SnSe₂", "note": "HSE06's gap is 1.52 eV. The defect overlaps its images, so this value depends on the cell's size. In HSE06 and the screened hybrid the perfect sheet's own level for trapped holes is deeper than this one or within 0.2 eV of it, so in this step the defect holds them little better, if at all. In HSE06 the charge +1 is never the lowest (negative U).", "HSE06": -0.88, "screened hybrid": -0.92}, {"member": "In_Ga–H_ad in GaSe", "note": "HSE06's gap is 2.85 eV. At the charge 0 the same atoms were 0.2 eV lower as another defect, in HSE06, which isn't counted. In HSE06 the charge 0 is never the lowest (negative U).", "HSE06": 0.27, "screened hybrid": 0.18, "r²SCAN+rVV10": 0.09, "rev-vdW-DF2": 0.34}, {"member": "In_Ga–H_ad in GaS", "note": "HSE06's gap is 3.24 eV. At the charge 0, r²SCAN+rVV10 has another shape or spin than HSE06, and rev-vdW-DF2 starts from that. At the charge 0 the same atoms were 0.1 eV lower as another defect, in HSE06, which isn't counted. In HSE06 the charge 0 is never the lowest (negative U).", "HSE06": 0.32, "screened hybrid": 0.24, "r²SCAN+rVV10": 0.16, "rev-vdW-DF2": 0.2}, {"member": "In_Sn–H_ad in SnS", "note": "HSE06's gap is 2.23 eV. In HSE06 and the screened hybrid the perfect sheet's own level for trapped holes is deeper than this one or within 0.2 eV of it, so in this step the defect holds them little better, if at all. At the charge +1 the carrier is lower when spread over the cell in HSE06 and r²SCAN+rVV10, where a higher state that holds it is counted. In HSE06 the charge +1 is never the lowest (negative U).", "HSE06": -1.42, "screened hybrid": -1.5, "r²SCAN+rVV10": -1.55, "rev-vdW-DF2": -1.31}], "agreement": {"margin": 0.1, "all methods": {"on_each_member's_sign": {"agree": 5, "disagree": 0, "too_close_to_tell": 1}, "on_each_pair's_order": {"agree": 13, "disagree": 0, "too_close_to_tell": 2}}, "screened hybrid against HSE06": {"on_each_member's_sign": {"agree": 6, "disagree": 0}, "on_each_pair's_order": {"agree": 13, "disagree": 0, "too_close_to_tell": 2}, "mean_difference": -0.0483, "mean_absolute_difference_as_percent_of_the_mean_size": 5.1, "mean_absolute_difference_in_changes_between_members_as_percent_of_their_mean_size": 3.7}, "r²SCAN+rVV10 against HSE06": {"on_each_member's_sign": {"agree": 4, "disagree": 0, "too_close_to_tell": 1}, "on_each_pair's_order": {"agree": 8, "disagree": 0, "too_close_to_tell": 2}, "mean_difference": -0.08, "mean_absolute_difference_as_percent_of_the_mean_size": 11.9, "mean_absolute_difference_in_changes_between_members_as_percent_of_their_mean_size": 9.2}, "rev-vdW-DF2 against HSE06": {"on_each_member's_sign": {"agree": 3, "disagree": 0}, "on_each_pair's_order": {"agree": 2, "disagree": 0, "too_close_to_tell": 1}, "mean_difference": 0.02, "mean_absolute_difference_as_percent_of_the_mean_size": 14.9, "mean_absolute_difference_in_changes_between_members_as_percent_of_their_mean_size": 13.2}}}, {"quantity": "the (0/-1) level, in eV above the middle of each method's own gap", "methods_and_checks": ["Plane-wave DFT, of single defects or pairs in free-standing monolayers, in cells of 72 to 252 sites at Γ, with no spin–orbit coupling. Each charge's lowest shape and spin was searched for, and charged cells are corrected to a lone defect. HSE06, r²SCAN+rVV10 and rev-vdW-DF2 are relaxed on their own lattices. The screened hybrid, whose exact exchange follows the sheet's screening, is a single point on HSE06's structure. X_Y is X on a site of Y, v a vacancy, ad an adatom and i an interstitial. The levels missed their lab check, by about 15% of the gap against 12 that were measured on substrates, and ordered those no better than chance. HSE06's type of doping was right in 24 of 26 cases. No formation energy was checked against a measurement."], "members": [{"member": "In_B–H_ad in h-BN", "note": "HSE06's gap is 5.67 eV.", "HSE06": 0.13, "screened hybrid": 0.39, "r²SCAN+rVV10": -0.15, "rev-vdW-DF2": -0.18}, {"member": "In_Sn–H_ad in SnS₂", "note": "HSE06's gap is 2.52 eV.", "HSE06": 1.57, "screened hybrid": 1.57}, {"member": "In_Sn–H_ad in SnSe₂", "note": "No such level was found in or near the gap."}, {"member": "In_Ga–H_ad in GaSe", "note": "HSE06's gap is 2.85 eV. At the charge 0 the same atoms were 0.2 eV lower as another defect, in HSE06, which isn't counted. At the charge -1 the same atoms were 0.5 eV lower as another defect, in r²SCAN+rVV10's rough search, which isn't counted. In HSE06 the charge 0 is never the lowest (negative U).", "HSE06": 0.12, "screened hybrid": 0.17, "r²SCAN+rVV10": 0.03, "rev-vdW-DF2": 0.08}, {"member": "In_Ga–H_ad in GaS", "note": "HSE06's gap is 3.24 eV. At the charge 0, r²SCAN+rVV10 has another shape or spin than HSE06, and rev-vdW-DF2 starts from that. At the charge 0 the same atoms were 0.1 eV lower as another defect, in HSE06, which isn't counted. At the charge -1 the same atoms were 0.3 eV lower as another defect, in r²SCAN+rVV10's rough search, which isn't counted. In HSE06 the charge 0 is never the lowest (negative U).", "HSE06": 0.21, "screened hybrid": 0.26, "r²SCAN+rVV10": 0.15, "rev-vdW-DF2": 0.05}, {"member": "In_Sn–H_ad in SnS", "note": "HSE06's gap is 2.23 eV. In HSE06 and the screened hybrid the perfect sheet's own level for trapped electrons is deeper than this one or within 0.2 eV of it, so in this step the defect holds them little better, if at all. At the charge -1 the carrier is lower when spread over the cell in HSE06 and r²SCAN+rVV10, where a higher state that holds it is counted. In HSE06 the charge -1 is never the lowest (negative U).", "HSE06": 1.72, "screened hybrid": 1.68, "r²SCAN+rVV10": 1.57}], "agreement": {"margin": 0.1, "all methods": {"on_each_member's_sign": {"agree": 2, "disagree": 1, "too_close_to_tell": 2}, "on_each_pair's_order": {"agree": 7, "disagree": 2, "too_close_to_tell": 1}}, "screened hybrid against HSE06": {"on_each_member's_sign": {"agree": 5, "disagree": 0}, "on_each_pair's_order": {"agree": 7, "disagree": 0, "too_close_to_tell": 3}, "mean_difference": 0.064, "mean_absolute_difference_as_percent_of_the_mean_size": 10.7, "mean_absolute_difference_in_changes_between_members_as_percent_of_their_mean_size": 14.0}, "r²SCAN+rVV10 against HSE06": {"on_each_member's_sign": {"agree": 2, "disagree": 1, "too_close_to_tell": 1}, "on_each_pair's_order": {"agree": 3, "disagree": 0, "too_close_to_tell": 3}, "mean_difference": -0.145, "mean_absolute_difference_as_percent_of_the_mean_size": 26.6, "mean_absolute_difference_in_changes_between_members_as_percent_of_their_mean_size": 14.8}, "rev-vdW-DF2 against HSE06": {"on_each_member's_sign": {"agree": 0, "disagree": 1, "too_close_to_tell": 2}, "on_each_pair's_order": {"agree": 0, "disagree": 0, "too_close_to_tell": 3}, "mean_difference": -0.17, "mean_absolute_difference_as_percent_of_the_mean_size": 110.9, "mean_absolute_difference_in_changes_between_members_as_percent_of_their_mean_size": null}}}]}